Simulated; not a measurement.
{"material": "amorphous Si₇₀N₁₈B₁₂ at 2.525 g/cm³", "family": "covalent amorphous films", "design": {"base": "Si", "second": "N", "second_percent": 18, "third": "B", "third_percent": 12, "fourth": null, "fourth_percent": 0, "packing": 101}, "nominal_atomic_percent": {"B": 12.0, "N": 18.0, "Si": 70.0}, "method": "One cell of this glass, which learned potentials quenched from the melt and DFT then relaxed. One cell's values scatter about the glass's. Springs hindered gas molecules from forming while it was hot, and where there is Si they also hinder any O from bonding to C or H. The density is an input. So fast a quench leaves far more dangling bonds than a real film has, and the composition may really crystallise or unmix. VASP then calculated the cells in r²SCAN+rVV10 at one k-point, without spin. A cell counts as relaxed if no force is over 0.15 eV/Å. A learned potential proposes how the ions follow a strain or a field, and directions in which it slides are pinned. That can leave one cell's modulus a fifth too high. The moduli are Voigt's averages, an upper bound. Neighbours are counted within 0.4 Å of the sum of their covalent radii but not across four-membered rings, and their means are over the atoms other than hydrogen. The mean bond length averages each kind of bond's median, and leaves out bonds to hydrogen. The formation energy is from the elements' crystals and molecules, whose runs had their own cutoff and k-meshes, with no correction. The electrons' responses are plain r²SCAN's. The spectrum is of independent electrons on a finer mesh, with the empty bands raised by HSE06's shift. The index is at 633 nm, from ε∞ in a finite field, with that spectrum's dispersion. A defect's absorption can pull a cell's index below √ε∞.", "check_against_measurements": {"summary": "Against measurements on deposited films, at their measured densities, this method's mean error, and its root-mean-square error in a change, were: Young's modulus 15% high and 31% (9 cases, and 4 with no value); index 31% high and 76% (10 cases, and 7 with no value); dielectric constant κ 4% low and 23% (13 cases, and 1 with no value). Over amorphous materials of all sorts, they were 1% high and 2% for 50 bond lengths, and 1% high and 13% for 53 coordination numbers. The index did no better than predicting no change. No formation energy or thermal conductivity was compared.", "properties": {"Young's modulus": {"bar": "missed, with an error in a change of 31%, against a bar of 22% and 143% for predicting no change", "least_change_taken_as_resolved": "37%"}, "dielectric constant κ": {"bar": "missed, with an error in a change of 23%, against a bar of 15% and 40% for predicting no change", "least_change_taken_as_resolved": "27%"}, "mean bond length": {"bar": "missed, with an error in a change of 2.7% among films, against a bar of 2% and 22% for predicting no change", "least_change_taken_as_resolved": "4%"}, "mean coordination number": {"bar": "missed, with an error in a change of 13% (15% among films), against a bar of 10% and 69% for predicting no change", "least_change_taken_as_resolved": "17%"}}, "failed": {"refractive index": "an error in a change of 76%, against a bar of 3.5% and 18% for predicting no change"}}, "atoms_in_the_cell": {"B": 12, "N": 18, "Si": 70}, "density_g_per_cm3": 2.525, "youngs_modulus_gpa": 137.202, "mean_coordination": 3.86, "mean_bond_length_angstrom": 2.115, "formation_energy_ev_per_atom": -0.07, "pressure_gpa": 0.883, "bulk_modulus_gpa": 97.992, "shear_modulus_gpa": 54.16, "hse06_gap_between_levels_at_gamma_ev": 0.426, "failures": ["It gave no response to a field. Its gap in r²SCAN is under 0.25 eV, which is too narrow for a finite field."], "structure_from_the_learned_potential": {"cubic_cell_side_angstrom": 11.558, "positions_angstrom": {"B": [[3.112, 2.972, 0.921], [0.197, 1.612, 10.048], [3.016, 0.407, 0.395], [9.319, 3.005, 0.405], [2.348, 9.354, 9.646], [6.283, 8.686, 9.799], [7.515, 6.243, 9.955], [10.471, 9.58, 8.145], [5.185, 8.843, 4.971], [7.689, 7.746, 9.168], [8.769, 2.883, 10.33], [6.114, 7.06, 9.102]], "N": [[3.172, 4.059, 1.902], [3.365, 0.593, 10.573], [3.951, 2.435, 8.599], [1.324, 2.054, 9.333], [4.737, 10.188, 4.729], [4.788, 1.796, 6.057], [2.938, 0.114, 7.716], [3.14, 0.721, 4.143], [3.007, 1.576, 1.322], [3.13, 3.316, 11.08], [8.072, 7.79, 0.922], [1.998, 9.765, 3.556], [2.611, 10.653, 0.874], [6.094, 8.399, 6.015], [8.098, 8.081, 3.892], [2.086, 2.56, 6.568], [11.442, 10.54, 1.594], [0.189, 1.111, 11.44]], "Si": [[0.221, 4.484, 4.468], [5.728, 10.364, 8.81], [2.247, 10.373, 6.748], [1.495, 10.717, 2.195], [5.562, 3.074, 8.801], [8.686, 1.639, 4.23], [6.839, 2.391, 10.628], [9.938, 1.713, 9.135], [10.822, 1.29, 4.962], [2.349, 3.923, 5.504], [8.754, 6.459, 4.104], [4.409, 7.499, 3.685], [7.263, 0.009, 7.459], [9.038, 8.202, 7.63], [1.914, 6.643, 7.25], [8.279, 1.959, 1.935], [1.85, 7.449, 1.42], [3.461, 10.972, 9.271], [4.99, 5.366, 8.895], [10.787, 7.774, 10.894], [3.757, 3.757, 3.543], [8.751, 4.707, 9.388], [3.031, 8.506, 7.965], [2.143, 1.21, 2.819], [5.875, 11.212, 3.853], [10.844, 5.582, 10.12], [2.067, 8.011, 3.663], [10.544, 2.502, 7.002], [2.885, 9.148, 11.556], [3.147, 4.961, 10.422], [6.332, 2.115, 6.866], [3.056, 10.628, 4.638], [9.936, 6.484, 6.149], [8.54, 8.438, 10.901], [2.954, 2.096, 9.93], [0.308, 9.499, 9.734], [6.471, 3.365, 2.577], [3.264, 5.641, 1.078], [9.265, 4.417, 7.062], [11.049, 2.192, 1.066], [10.356, 9.6, 2.595], [9.255, 11.113, 8.654], [8.424, 4.476, 1.535], [6.249, 10.308, 1.695], [0.532, 7.473, 5.586], [1.265, 5.157, 8.919], [0.001, 9.638, 6.493], [4.826, 5.514, 4.674], [3.781, 5.373, 6.734], [8.098, 8.899, 2.28], [11.127, 7.557, 1.658], [6.083, 4.117, 0.458], [0.309, 2.481, 3.272], [10.802, 4.478, 0.638], [7.219, 0.472, 0.446], [8.853, 10.78, 10.926], [3.447, 1.663, 7.145], [11.13, 11.007, 11.495], [5.394, 8.312, 7.669], [7.266, 6.284, 0.471], [7.795, 3.344, 5.587], [7.88, 11.081, 5.192], [10.306, 10.574, 4.765], [5.173, 6.908, 1.485], [7.76, 8.716, 5.555], [5.243, 8.808, 0.067], [1.009, 3.011, 7.884], [6.989, 4.945, 4.179], [4.603, 1.623, 4.333], [10.575, 5.592, 2.769]]}}, "structure_relaxed_by_dft": {"cubic_cell_side_angstrom": 11.558, "positions_angstrom": {"B": [[3.143, 2.968, 0.902], [0.142, 1.641, 10.027], [3.007, 0.398, 0.378], [9.334, 3.085, 0.327], [2.348, 9.332, 9.648], [6.253, 8.722, 9.698], [7.525, 6.236, 9.997], [10.486, 9.574, 8.158], [5.168, 8.862, 4.998], [7.692, 7.787, 9.231], [8.71, 2.879, 10.287], [6.133, 7.037, 9.17]], "N": [[3.243, 4.063, 1.879], [3.35, 0.594, 10.559], [3.941, 2.423, 8.587], [1.302, 2.059, 9.334], [4.741, 10.214, 4.742], [4.809, 1.779, 6.059], [2.923, 0.092, 7.718], [3.146, 0.74, 4.121], [3.014, 1.576, 1.296], [3.173, 3.33, 11.062], [8.073, 7.806, 0.924], [1.998, 9.791, 3.557], [2.591, 10.645, 0.85], [6.069, 8.46, 6.101], [8.013, 8.144, 3.928], [2.084, 2.51, 6.559], [11.432, 10.51, 1.571], [0.14, 1.119, 11.426]], "Si": [[0.084, 4.36, 4.584], [5.716, 10.453, 8.866], [2.233, 10.366, 6.733], [1.491, 10.72, 2.178], [5.552, 3.055, 8.81], [8.752, 1.678, 4.248], [6.785, 2.304, 10.613], [9.902, 1.756, 9.099], [10.904, 1.277, 4.943], [2.347, 3.873, 5.5], [8.655, 6.52, 4.151], [4.438, 7.545, 3.702], [7.275, 0.015, 7.448], [9.017, 8.216, 7.648], [1.96, 6.606, 7.205], [8.442, 1.86, 1.898], [1.823, 7.42, 1.467], [3.428, 10.963, 9.284], [5.015, 5.344, 8.899], [10.863, 7.76, 10.905], [3.739, 3.796, 3.553], [8.734, 4.719, 9.41], [2.985, 8.501, 7.949], [2.163, 1.217, 2.788], [5.868, 11.212, 3.827], [10.865, 5.555, 10.134], [2.103, 8.033, 3.679], [10.584, 2.592, 6.912], [2.869, 9.12, 11.548], [3.16, 4.989, 10.413], [6.345, 2.112, 6.879], [3.054, 10.657, 4.639], [9.9, 6.514, 6.161], [8.638, 8.413, 10.923], [2.939, 2.1, 9.924], [0.33, 9.511, 9.733], [6.584, 3.245, 2.592], [3.275, 5.669, 1.082], [9.202, 4.477, 7.084], [10.959, 2.121, 1.089], [10.332, 9.589, 2.576], [9.284, 11.131, 8.607], [8.504, 4.474, 1.56], [6.252, 10.316, 1.654], [0.529, 7.442, 5.581], [1.295, 5.156, 8.909], [0.0, 9.603, 6.489], [4.83, 5.529, 4.658], [3.821, 5.307, 6.726], [8.081, 8.935, 2.291], [11.081, 7.513, 1.684], [6.137, 4.047, 0.44], [0.343, 2.467, 3.236], [10.908, 4.453, 0.678], [7.277, 0.439, 0.419], [8.887, 10.765, 10.89], [3.453, 1.633, 7.137], [11.138, 10.988, 11.468], [5.328, 8.326, 7.717], [7.213, 6.308, 0.53], [7.79, 3.362, 5.61], [7.887, 11.152, 5.155], [10.302, 10.562, 4.762], [5.171, 6.94, 1.523], [7.729, 8.773, 5.604], [5.193, 8.806, 0.05], [1.035, 3.022, 7.884], [6.972, 4.915, 4.151], [4.615, 1.641, 4.329], [10.39, 5.57, 2.794]]}}, "run_times": ["melt and quenches on learned NEPs in LAMMPS, and an anneal on PET-MAD-S 1.6, 6 runs (100 atoms): 3,446 to 3,553 s each on 4 vCPUs (AMD EPYC).", "r²SCAN+rVV10 relaxation in VASP, 6 runs (100 atoms): 480 to 857 s each on 16 vCPUs (AMD EPYC, Intel Xeon).", "r²SCAN response to a field in VASP, with no result, 2 runs: 76 to 90 s each on 16 vCPUs (AMD EPYC).", "r²SCAN+rVV10 elastic constants in VASP, 6 runs (100 atoms): 993 to 1,242 s each on 16 vCPUs (AMD EPYC).", "HSE06 levels in VASP, 4 runs (100 atoms): 100 to 196 s each on 16 vCPUs (AMD EPYC, Intel Xeon).", "r²SCAN optical spectrum in VASP, 4 runs (100 atoms): 436 to 765 s each on 16 vCPUs (AMD EPYC, Intel Xeon).", "r²SCAN response to a field in VASP, 2 runs (100 atoms): 2,138 to 3,204 s each on 16 vCPUs (AMD EPYC).", "r²SCAN+rVV10 force constants in VASP, 2 runs (100 atoms): 914 to 936 s each on 16 vCPUs (AMD EPYC)."]}